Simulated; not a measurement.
{"formula": "Ca3LaIr8", "space_group": "P3m1", "property": "orbital make-up of the electronic states", "method": {"name": "r²SCAN, with Löwdin's projections of the states", "program": "our DFT code", "known_error": "In our tests on 61 crystals, our DFT code and VASP agreed within 0.05 eV on a centre and 1 point on a share nine times in ten, but another choice of orbitals often changes a share by 10 to 60% of itself, and typically moves a centre by 0.1 eV, or by 0.3 for an early metal's d and 0.7 for a metal's p."}, "notes": ["Our DFT code projects the states on free atoms' orbitals, made orthogonal by Löwdin's method, and our own script averages over energy, so counts and shares are approximate.", "A shell's centre is the mean energy of the middle 80% of its filled states, over all its element's atoms, and its marks are the means around their 10% and 90% points. Its count includes its share of the bonds, so a formally empty shell has one too.", "Energies are from the Fermi level, and states are counted down to −12 eV, or −17 for La 5d. A shell may have gaps between its marks, so its centre is a mean and needn't be a level. Weight in a distant band can pull a mark far out, and the centre too.", "Densities of states are of both spins, and are converged to about 5%, except beside narrow peaks and in dips. Those at the Fermi level are averaged over about 0.1 eV, so beside a steep edge they take in its tail.", "The rest of the states lies in shells that aren't named, such as most elements' outer s, or in no orbital, as between the atoms. Most metals' empty p shells aren't projected on, so their neighbours' counts and shares take in part of that weight.", "The empty d shell of Ca is projected on for the shares, and not for the counts.", "The d shells of Ca and La are wide enough to take in part of the neighbours' states, so their weight in the filled states and at the Fermi level can be too high.", "The f shell of La is empty in the free atom, so its count is mixed in from other states, and its weight in the filled states and at the Fermi level depends much on the projection.", "These states are calculated without spin–orbit coupling, which would split Ir 5d."], "values": {"filled_shells": {"La 5d": {"electrons_per_atom": 2.4, "centre_eV": -3.01, "lower_mark_eV": -5.4, "upper_mark_eV": -0.8}, "La 4f": {"electrons_per_atom": 0.3, "centre_eV": -2.01, "lower_mark_eV": -4.4, "upper_mark_eV": -0.4}, "Ir 5d": {"electrons_per_atom": 8.1, "centre_eV": -2.85, "lower_mark_eV": -5.0, "upper_mark_eV": -0.6}}, "states_at_the_fermi_level_per_eV_per_atom": 0.6, "mean_states_per_eV_per_atom_in_ranges_from_the_fermi_level": {"−1.5 to 0 eV": 1.01, "−0.3 to 0 eV": 0.82, "0 to 0.3 eV": 0.55, "0 to 1.5 eV": 0.6}, "shares_at_the_fermi_level_percent": {"Ir 5d": 79, "Ca 3d": 6, "La 5d": 4, "La 4f": 1, "the rest": 11}, "states_at_the_fermi_level_per_eV_per_atom_of_its_element": {"Ca 3d": 0.14, "La 5d": 0.27, "La 4f": 0.049, "Ir 5d": 0.72}}, "structure": {"cell": {"a": 5.342, "c": 8.783}, "sites": [["Ca", "1a", 0, 0, 0], ["Ca", "1a", 0, 0, 0.3571], ["Ca", "1b", "1/3", "2/3", 0.4875], ["La", "1b", "1/3", "2/3", 0.8542], ["Ir", "1c", "2/3", "1/3", 0.4257], ["Ir", "1c", "2/3", "1/3", 0.9281], ["Ir", "3d", 0.4972, 0.5028, 0.1772], ["Ir", "3d", 0.8369, 0.1631, 0.6727]], "relaxed_in": "r²SCAN", "starting_structure": "a calculated one from the Alexandria database"}, "ground_state": {"method": "r²SCAN", "program": "our DFT code", "energy_above_hull_meV_per_atom": 11, "magnetic_order": "none"}, "notes_on_the_results": {"notes": ["Within 1.5 eV of the Fermi level the density of states, per eV and atom and averaged over about 0.1 eV, is highest (1.23) at −1.00 eV. Within 1.5 eV of the Fermi level it is lowest (0.24) at +0.50 eV.", "The remaining notes are on the crystal's structure and ground state.", "Spin–orbit coupling takes the ground state's density of states at the Fermi level from 0.60 to 0.73 per eV per atom."]}, "run_times": {"this_property": ["Our DFT code, r²SCAN single point with density of states, 2 runs (12 atoms, 256 k-points, 1,568-point k-mesh for the density of states): 52 to 53 s each on 16 vCPUs (AMD EPYC).", "Of these, the runs added for the analysis of the shells (methods run: r²SCAN) used 14 vCPU-minutes.", "Of these, the runs added for the analysis of the Fermi level (methods run: r²SCAN) used 14 vCPU-minutes.", "A calculation may also rest on runs that weren't added for it."]}}